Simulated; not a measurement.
{"formula": "Pd8GeAs2", "space_group": "C2/m", "property": "Bader charges", "method": {"name": "r²SCAN, with Bader's analysis of the density", "program": "our DFT code", "known_error": "In our tests on over 100 crystals, our DFT code's and VASP's mean charges of an element differed by 0.01 e in the median, and by about 0.3 e at most, in perchlorates, where our DFT code's match a calculation with all the electrons."}, "notes": ["Sites are numbered by element in the order of the structure's list, and are given only where an element's atoms differ by 0.05 e or more.", "A Bader charge is not an oxidation state: in a salt it's usually smaller, and in an alloy it also counts how the atoms share the space.", "Our own script averages the atoms' charges, and gives any maximum of the density on a bond between two like atoms of a non-metal or metalloid to those atoms.", "Electrons between the atoms, as in an electride, count as an atom's unless the density has a maximum there."], "values": {"mean_charges_e": {"Pd": -0.11, "Ge": 0.51, "As": 0.17}, "charges_of_unlike_sites_e": {"Pd1": -0.13, "Pd2": -0.11, "Pd3": -0.02, "Pd4": -0.17}, "mean_basin_volumes_Å3": {"Pd": 15.9, "Ge": 12.9, "As": 14.1}}, "structure": {"cell": {"a": 14.473, "b": 4.105, "c": 6.092, "beta": 111.61}, "sites": [["Pd", "4i", 0.0895, 0, 0.4525], ["Pd", "4i", 0.1726, 0, 0.9615], ["Pd", "4i", 0.3063, 0, 0.6988], ["Pd", "4i", 0.4689, 0, 0.1994], ["Ge", "2a", 0, 0, 0], ["As", "4i", 0.3238, 0, 0.3173]], "relaxed_in": "r²SCAN", "starting_structure": "a calculated one from the Alexandria database"}, "ground_state": {"method": "r²SCAN", "program": "our DFT code", "energy_above_hull_meV_per_atom": 12, "magnetic_order": "none"}, "run_times": {"this_property": ["Our DFT code, r²SCAN single point with Bader charges (11 atoms, 512 k-points): 21 s on 16 vCPUs (AMD EPYC)."]}}